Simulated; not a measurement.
{"material": "amorphous Ge₄₉S₃₇Se₁₄", "nominal_atomic_percent": {"Ge": 49.0, "S": 37.0, "Se": 14.0}, "how_its_cells_were_made": "A learned potential (a NEP) cooled 6 melts of about 100 atoms (starting temperature 1200 K) at 0.7 K/ps, under 0.3 GPa, and another, PET-MAD, annealed them. VASP, in r²SCAN+rVV10 without spin, then relaxed each glass's atoms and volume at 0 K. The melts were cooled under a load, which was chosen to bring six trial glasses near their measured densities. So fast a quench leaves more disorder than a real glass has, and the composition may really crystallise or unmix.", "cell": "Number 2 of 6. One cell's values scatter about the glass's.", "atoms_in_the_cell": {"Ge": 49, "S": 37, "Se": 14}, "structure": {"method": "A learned potential's quench, last relaxed in r²SCAN+rVV10 by our DFT code.", "cubic_cell_side_angstrom": 13.461, "positions_angstrom": {"Ge": [[6.17, 7.89, 10.78], [4.42, 8.75, 9.25], [3.0, 13.4, 1.93], [5.91, 4.73, 9.35], [9.61, 5.92, 7.73], [7.97, 9.4, 11.56], [7.16, 6.37, 4.52], [8.4, 0.41, 6.68], [9.54, 6.37, 12.81], [7.77, 11.1, 9.71], [1.55, 3.06, 0.97], [0.01, 0.49, 2.82], [7.76, 12.71, 12.93], [12.61, 4.42, 8.35], [5.65, 10.76, 8.34], [12.41, 12.97, 11.12], [0.41, 5.94, 6.02], [0.19, 8.22, 0.98], [6.47, 7.31, 6.99], [9.96, 0.18, 0.2], [3.67, 2.18, 5.37], [10.65, 7.54, 2.4], [8.34, 4.23, 12.35], [2.98, 6.37, 12.6], [3.14, 10.72, 0.77], [6.71, 3.65, 0.6], [3.48, 2.05, 11.43], [2.28, 0.26, 8.26], [1.66, 10.27, 11.06], [12.06, 0.89, 7.34], [5.81, 8.1, 1.95], [5.11, 1.92, 13.29], [3.58, 10.08, 4.05], [10.52, 0.4, 2.71], [6.58, 1.21, 3.14], [6.06, 0.97, 7.67], [9.45, 11.9, 7.94], [11.83, 5.52, 13.34], [3.94, 12.16, 7.17], [7.01, 9.88, 3.84], [11.27, 8.54, 6.0], [6.9, 3.15, 4.74], [10.14, 2.45, 12.48], [10.08, 2.65, 9.81], [0.09, 10.48, 7.79], [5.48, 5.52, 1.81], [1.94, 0.19, 10.79], [8.54, 0.05, 4.17], [2.11, 6.88, 3.11]], "S": [[4.97, 0.05, 5.69], [8.12, 2.5, 1.89], [8.79, 11.32, 3.76], [7.67, 10.51, 0.02], [12.15, 3.33, 12.91], [2.91, 10.38, 6.17], [11.51, 9.22, 1.35], [9.75, 7.92, 4.49], [1.84, 10.28, 2.75], [2.09, 2.12, 7.0], [0.99, 10.26, 13.19], [12.07, 12.25, 3.07], [7.75, 3.38, 10.38], [10.9, 13.19, 9.14], [5.8, 13.3, 0.41], [0.84, 5.83, 8.24], [8.72, 6.86, 1.39], [1.87, 0.35, 3.98], [2.04, 3.58, 12.21], [4.26, 7.91, 3.88], [0.49, 12.72, 7.23], [3.75, 2.22, 1.65], [9.89, 8.22, 11.58], [2.32, 8.4, 10.03], [5.8, 3.14, 6.78], [10.94, 7.81, 8.02], [10.82, 4.99, 9.66], [8.59, 4.62, 4.87], [3.18, 5.44, 1.43], [5.23, 11.31, 3.27], [4.32, 7.18, 7.66], [11.01, 11.95, 12.64], [2.07, 5.17, 4.82], [7.51, 13.08, 10.72], [13.09, 10.78, 10.2], [5.34, 4.79, 4.01], [7.65, 7.36, 9.02]], "Se": [[3.49, 11.73, 10.96], [11.9, 4.55, 6.08], [0.85, 0.51, 0.56], [12.12, 5.69, 2.28], [4.19, 3.01, 9.43], [6.88, 9.71, 6.51], [13.44, 6.82, 12.27], [5.55, 5.79, 11.72], [11.27, 10.93, 6.46], [9.55, 2.46, 7.41], [12.9, 2.29, 9.32], [4.29, 8.52, 13.43], [11.97, 2.27, 3.13], [13.46, 8.14, 5.14]]}}, "density": {"method": "The volume that VASP's r²SCAN+rVV10 gave after the learned potential's quench.", "known_error": "It was about 4% under the measured density in 32 chalcogenide glasses and films.", "g_per_cm3": 3.98}, "thermal_conductivity": {"method": "Calculated by the harmonic theory of Allen and Feldman, in r²SCAN+rVV10 without spin, by our plane-wave PAW DFT code. That relaxed the cell's atoms again at its volume, to 0.003 eV/Å, and found its force constants by perturbation theory, at 300 eV and Γ. They were interpolated to 4×4×4 wavevectors, with the long-ranged forces of the Born charges. A mode's diffusivity sums its couplings to the others by the heat flux, and we gave that sum's delta function a Gaussian's standard deviation of 0.52 meV, which is four spacings of the lower half of the modes. The modes have Bose–Einstein statistics, and the structure is frozen at every temperature. Anharmonicity, the long free paths of sound waves, any electrons' heat and a film's interfaces are left out.", "known_error": "It usually reads low, and it failed its check on changes. For about 35 chalcogenide glasses and films at room temperature, it gave a median of about 0.75 of the measured value, and 0.6 to 1.15 for eight in ten. Most bulk selenides read about 0.7, as did Ge₂Sb₂Te₅, the best-measured film, while one laboratory's films and two Te-rich glasses mostly read high. It followed the changes among bulk Ge–Ga–Se glasses, but among like tellurides it did worse than assuming none. Other temperatures are unchecked, and many such glasses soften or crystallise below 600 K.", "at_300_k_w_per_m_k": 0.247, "along_x_y_and_z_at_300_k_w_per_m_k": [0.231, 0.253, 0.256], "by_temperature_w_per_m_k": {"100 K": 0.207, "150 K": 0.228, "200 K": 0.238, "250 K": 0.244, "300 K": 0.247, "400 K": 0.25, "500 K": 0.252, "600 K": 0.253}}, "dielectric_response": {"method": "Perturbation theory in r²SCAN+rVV10 by our DFT code, on one shifted k-point, with the ions' part from the harmonic modes at Γ. One soft mode can dominate that part in a cell.", "known_error": "These weren't checked against measurements, and defect levels in a quenched cell's gap can inflate them. In 99 chalcogenide cells the electronic constant was a median 6% above that of a method in VASP, and the static one 9%. In this cell, the program warned that the k-points may be too few for this response.", "electronic_dielectric_constant": 10.8, "static_dielectric_constant": 23.1, "mean_born_charges_e": {"Ge": 2.13, "S": -2.08, "Se": -1.96}}, "run_times": ["r²SCAN+rVV10 relaxation, perturbation theory with a field and Allen–Feldman sums in our DFT code (100 atoms): 643 s on 16 vCPUs (AMD EPYC)."]}